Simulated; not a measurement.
{"formula": "BaSc2Te4", "space_group": "Pnma", "property": "large polarons", "method": {"name": "r²SCAN+rVV10, by Fröhlich's model and Feynman's solution of it, from the band masses, the Born charges and the vibrations at Γ, with the response to a field in r²SCAN", "program": "dft", "known_error": "In our tests on six simple semiconductors and halides, the electrons' coupling lay within 20% of the value that follows from measurements in five (listed by Devreese, arXiv:cond-mat/0004497) and was half of it in CuCl (whose measured phonon we took from memory), and holes, edges of d or f bands and compounds of Pb, Bi or Po weren't tested."}, "notes": ["Spin–orbit coupling is left out. Where an edge is made of the levels of Te, other than s levels, it can change that carrier's mass severalfold, and the other values change with the mass.", "Masses are in electron masses, at the polar phonons' energy from each band edge, and α is the Fröhlich coupling. The model leaves out short-range forces, which can trap a carrier whatever its α.", "The remaining notes are on the crystal's structure and ground state.", "Without spin–orbit coupling, a narrow gap in r²SCAN+rVV10 of a compound of Sb, Te, Hg or Tl can be too wide as well as too narrow.", "With spin–orbit coupling a gap in r²SCAN+rVV10 is usually too narrow, so it needn't be nearer the real one than the gap without."], "caution": "Some of these results are doubtful; see the notes after them.", "structure": {"cell": {"a": 13.349, "b": 4.284, "c": 15.595}, "sites": [["Ba", "4c", 0.2374, 0.25, 0.1718], ["Sc", "4c", 0.0561, 0.25, 0.3904], ["Sc", "4c", 0.0804, 0.25, 0.9035], ["Te", "4c", 0.0882, 0.25, 0.5738], ["Te", "4c", 0.297, 0.25, 0.8502], ["Te", "4c", 0.3781, 0.25, 0.5264], ["Te", "4c", 0.4716, 0.25, 0.2845]], "relaxed_in": "r²SCAN+rVV10", "starting_structure": "a calculated one from the Materials Project"}, "values": {"electron_frohlich_coupling": 0.891, "electron_polaron_binding_meV": 23, "electron_polaron_mass_m_e": 0.61, "hole_frohlich_coupling": 0.853, "hole_polaron_binding_meV": 23, "hole_polaron_mass_m_e": 0.53, "mean_longitudinal_polar_phonon_meV": 26}, "ground_state": {"method": "r²SCAN+rVV10", "program": "dft", "energy_above_hull_meV_per_atom": 0, "magnetic_order": "none"}, "notes_on_the_results": {"notes": ["ε∞ is 9.45 and ε₀ is 18.0, and 1/ε∞ − 1/ε₀, as a mean over directions, is 0.0501. The longitudinal polar modes that screen most lie between 14 and 31 meV.", "Electrons, at Γ: the conductivity mass is 0.51, and α uses ⟨√m⟩² = 0.58. Summed over the polar modes, α is 0.89, and with a mean phonon of 26 meV the length √(ħ/2mω) is 16.0 Å. The polaron is bound by 23.1 meV, and its mass is 0.61. With the band's anisotropy, the coupling is taken to add to the polaron's mass as α = 1.04 would in a round band. By direction and band, the masses run from about 0.26 to 1.2 or more, so one mass stands for them only roughly.", "Holes, at Γ: the conductivity mass is 0.42, and α uses ⟨√m⟩² = 0.55. Summed over the polar modes, α is 0.85, and with a mean phonon of 26 meV the length √(ħ/2mω) is 16.3 Å. The polaron is bound by 22.7 meV, and its mass is 0.53. With the band's anisotropy, the coupling is taken to add to the polaron's mass as α = 1.19 would in a round band. By direction and band, the masses run from about 0.17 to 1.8 or more, so one mass stands for them only roughly.", "With so narrow a calculated gap, ε∞ and a light band's mass can be far off, and the polarons' values with them.", "The remaining notes are on the crystal's structure and ground state.", "The ground state's band edges weren't searched for again with spin–orbit coupling, so its gap with that may be too wide."]}, "run_times": {"this_property": ["r²SCAN+rVV10 finite-difference Γ-point phonons with their ground state (28 atoms, 60 k-points): 14 min on 16 vCPUs (AMD EPYC).", "r²SCAN DFPT permittivity and Born charges with their ground state (28 atoms, 60 k-points, further k-points of its own for the field's response): 4.8 min on 16 vCPUs (AMD EPYC).", "r²SCAN+rVV10 single point with band energies (28 atoms, 24 k-points, bands at 56 k-points): 28 s on 16 vCPUs (AMD EPYC).", "Together these used 5.1 vCPU-hours."]}}